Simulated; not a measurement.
{"formula": "Sr2CaAl2Sb4", "space_group": "C2/m", "property": "plasma frequency and Fermi velocity", "method": {"name": "r²SCAN+rVV10", "program": "The DFT code and BoltzTraP2 26.3.1", "known_error": "In our tests on 28 metals, its plasma frequencies missed the measured ones by 13% in the median and were mostly too high, most of all in the magnets Fe and FeSn, at 1.7 and 2.6 times the measured."}, "notes": ["BoltzTraP2 interpolated the bands from 1504 irreducible k-points. The sums over the Fermi surface are at 300 K, without spin–orbit coupling. The plasma frequency is Drude's, unscreened. All electrons are taken to have one mean free path λ, which isn't calculated. Correlations that make electrons heavier are left out."], "caution": "Some of these results are doubtful; see the notes after them.", "values": {"plasma_frequency_eV": 0.27, "rms_fermi_velocity_1e5_m_per_s": 2.25, "resistivity_times_mean_free_path_1e-16_ohm_m2": null, "lowest_plasma_frequency_eV": 0.15, "highest_plasma_frequency_eV": 0.35, "resistivity_times_mean_free_path_along_best_axis_1e-16_ohm_m2": null, "resistivity_times_mean_free_path_along_worst_axis_1e-16_ohm_m2": null}, "structure": {"cell": {"a": 16.458, "b": 4.36, "c": 8.012, "beta": 109.15}, "sites": [["Sr", "4i", 0.1232, 0, 0.5466], ["Ca", "2a", 0, 0, 0], ["Al", "4i", 0.3296, 0, 0.017], ["Sb", "4i", 0.2128, 0, 0.2039], ["Sb", "4i", 0.4792, 0, 0.266]], "relaxed_in": "r²SCAN+rVV10", "starting_structure": "a calculated one from the Alexandria database"}, "ground_state": {"method": "r²SCAN+rVV10", "program": "dft", "energy_above_hull_meV_per_atom": 36, "magnetic_order": "none"}, "notes_on_the_results": {"notes": ["The plasma frequency is 0.35 eV along b, 0.27 at 3° from the normal to the ab plane and 0.15 at 3° from a, with a root mean square of 0.27. On their own k-mesh, these sums have 0.016 states per eV and atom at the Fermi level.", "The resistivity times λ is 1200 × 10⁻¹⁶ Ω m² along b, 1500 at 3° from the normal to the ab plane and 4000 at 3° from a, with a harmonic mean of 1700. A product of over 999 isn't given as a value, since it is only rough, and the k-mesh's noise can make it far too low.", "A plasma frequency under 0.2 eV may be mostly the k-mesh's noise.", "In this method it has few carriers, whose number rests on a slight overlap of the bands, so these figures are only rough.", "The remaining notes are on the crystal's structure and ground state.", "The ground state's bands, in r²SCAN+rVV10, touch or overlap only slightly, and that functional can close a real gap."]}, "run_times": {"this_property": ["r²SCAN+rVV10 single point with band energies, 7 runs (9 atoms, 160 k-points): from 11 s (bands at 86 k-points) to 29 s (bands at 1,504 k-points) on 16 vCPUs (AMD EPYC), summing to 2.0 min.", "BoltzTraP2, band interpolation and Boltzmann transport, 4 runs (9 atoms, 2 bands): from 2 s (86 irreducible k-points) to 8 s (1,504 irreducible k-points) on 4 vCPUs (AMD EPYC), summing to 15 s.", "Together these used 33 vCPU-minutes."]}}